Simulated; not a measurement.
{"series": "Capture at the levels of Ir_Ti in tetragonal SrTiO₃", "what_changes": "the charge", "about": "These values are gathered from the members' own records, and the series may have further members that aren't given here. A pair of members is compared in the methods that have both. The methods disagree on it if two put it in opposite orders, each by more than any stated margin, and it's otherwise too close to tell if one is within that margin. Signs are counted likewise. A percentage is null where the mean size is within the margin. Agreement between methods doesn't show that they're right.", "quantities": [{"quantity": "the level above the valence band, in eV", "methods_and_checks": ["DFT, in supercells of 120 to 224 sites, with the screened hybrid HSE06, r²SCAN with 1/ε∞ of exact exchange (DD-r²SCAN), the middle-range hybrid HISS and plain r²SCAN. Each has its own band edges and its own curves, along the line between the two charges' minima. A small v is a vacancy. HSE06's levels passed their lab check, missing 55 measured ones, mostly in Si, Ge and GaN, by 0.13 eV on average (10% of the gap), while HISS's and r²SCAN's failed it. HSE06's differences within a host missed by 0.14 eV, nearly their own mean size, its only three in oxides were about 0.4 eV too shallow, and no gate oxide or silicon nitride was checked."], "members": [{"member": "(+2/+1)", "note": "Its own record has further notes.", "HSE06": 1.28, "DD-r²SCAN": 1.49, "HISS": 1.5, "r²SCAN": 0.87}, {"member": "(+1/0)", "note": "Its own record has further notes.", "HSE06": 1.64, "DD-r²SCAN": 1.85, "HISS": 1.97, "r²SCAN": 1.12}, {"member": "(0/-1)", "note": "Its own record has further notes.", "HSE06": 1.88, "DD-r²SCAN": 2.1, "HISS": 2.35, "r²SCAN": 1.26}], "agreement": {"margin": 0.03, "all methods": {"on_each_member's_sign": {"agree": 3, "disagree": 0}, "on_each_pair's_order": {"agree": 3, "disagree": 0}}, "DD-r²SCAN against HSE06": {"on_each_member's_sign": {"agree": 3, "disagree": 0}, "on_each_pair's_order": {"agree": 3, "disagree": 0}, "mean_difference": 0.213, "mean_absolute_difference_as_percent_of_the_mean_size": 13.3, "mean_absolute_difference_in_changes_between_members_as_percent_of_their_mean_size": 1.7}, "HISS against HSE06": {"on_each_member's_sign": {"agree": 3, "disagree": 0}, "on_each_pair's_order": {"agree": 3, "disagree": 0}, "mean_difference": 0.34, "mean_absolute_difference_as_percent_of_the_mean_size": 21.3, "mean_absolute_difference_in_changes_between_members_as_percent_of_their_mean_size": 41.7}, "r²SCAN against HSE06": {"on_each_member's_sign": {"agree": 3, "disagree": 0}, "on_each_pair's_order": {"agree": 3, "disagree": 0}, "mean_difference": -0.517, "mean_absolute_difference_as_percent_of_the_mean_size": 32.3, "mean_absolute_difference_in_changes_between_members_as_percent_of_their_mean_size": 35.0}}}, {"quantity": "the mean of the two charges' relaxation energies, in eV", "methods_and_checks": ["DFT, in supercells of 120 to 224 sites, with the screened hybrid HSE06, r²SCAN with 1/ε∞ of exact exchange (DD-r²SCAN), the middle-range hybrid HISS and plain r²SCAN. Each has its own band edges and its own curves, along the line between the two charges' minima. A small v is a vacancy. These missed their lab check: 20 in HSE06, mostly in GaN, were too large by 0.17 eV on average (53% of their mean), as an offset and not a factor, though changes within a host were good to 28%."], "members": [{"member": "(+2/+1)", "note": "Its own record has further notes.", "HSE06": 0.88, "DD-r²SCAN": 0.88, "HISS": 0.97, "r²SCAN": 0.75}, {"member": "(+1/0)", "note": "Its own record has further notes.", "HSE06": 0.88, "DD-r²SCAN": 0.88, "HISS": 0.98, "r²SCAN": 0.73}, {"member": "(0/-1)", "note": "Its own record has further notes.", "HSE06": 0.8, "DD-r²SCAN": 0.8, "HISS": 0.9}]}, {"quantity": "the classical barrier to capturing an electron, in eV, where the level is in the gap and the curves give one under 2.5", "methods_and_checks": ["DFT, in supercells of 120 to 224 sites, with the screened hybrid HSE06, r²SCAN with 1/ε∞ of exact exchange (DD-r²SCAN), the middle-range hybrid HISS and plain r²SCAN. Each has its own band edges and its own curves, along the line between the two charges' minima. A small v is a vacancy. These missed their lab check: half of 16 in HSE06 were 0.12 to 2.3 eV where the measured activation energy is under 0.09, so a high one doesn't show that the real capture is slow."], "members": [{"member": "(+2/+1)", "note": "Its own record has further notes. HSE06's, DD-r²SCAN's, HISS's and r²SCAN's rest on an extended curve."}, {"member": "(+1/0)", "note": "Its own record has further notes. HSE06's, DD-r²SCAN's, HISS's and r²SCAN's rest on an extended curve.", "r²SCAN": 0.07}, {"member": "(0/-1)", "note": "Its own record has further notes.", "r²SCAN": 0.06}]}, {"quantity": "the classical barrier to capturing a hole, in eV, where the level is in the gap and the curves give one under 2.5", "methods_and_checks": ["DFT, in supercells of 120 to 224 sites, with the screened hybrid HSE06, r²SCAN with 1/ε∞ of exact exchange (DD-r²SCAN), the middle-range hybrid HISS and plain r²SCAN. Each has its own band edges and its own curves, along the line between the two charges' minima. A small v is a vacancy. These missed their lab check: half of 16 in HSE06 were 0.12 to 2.3 eV where the measured activation energy is under 0.09, so a high one doesn't show that the real capture is slow."], "members": [{"member": "(+2/+1)", "note": "Its own record has further notes. r²SCAN's rests on an extended curve.", "HSE06": 0.05, "HISS": 0.09, "r²SCAN": 0.01}, {"member": "(+1/0)", "note": "Its own record has further notes. HSE06's, DD-r²SCAN's, HISS's and r²SCAN's rest on an extended curve.", "r²SCAN": 0.05}, {"member": "(0/-1)", "note": "Its own record has further notes. HSE06's, DD-r²SCAN's, HISS's and r²SCAN's rest on an extended curve."}]}]}